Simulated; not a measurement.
{"formula": "CuFeO2", "space_group": "R-3m", "property": "refractive index and optical absorption", "method": {"name": "r²SCAN+U by independent particles, moved to HSE06's gap, without excitons, local fields, phonons or spin–orbit coupling", "program": "dft", "known_error": "We have no test on magnets, and in our tests on 54 other crystals with direct gaps over 1.2 eV, it missed the refractive index measured below the gap by 3% on average."}, "notes": ["In a magnet one shift for all transitions is crude, and those within an ion's own shell, which colour many such crystals, are missing. Its magnetic order, with its orbitals, has less symmetry than the given structure, and so adds to any difference between polarisations. Domains, or warmth, would average that part out.", "The onsets share the error of HSE06's gap. In our tests on 44 magnetic insulators of 3d metals, HSE06 missed the measured gap, mostly an edge of absorption, by 0.7 eV on average, and was usually too wide.", "The remaining notes are on the crystal's structure and ground state.", "r²SCAN binds monovalent Cu in oxides too weakly against divalent Cu and the metal, by about 0.1 eV for each Cu atom in our test against measurement. So it makes Cu₂O unstable against CuO and Cu, though the real one is stable.", "In our tests on oxides, the gap in r²SCAN with a U missed measured ones by 0.5 eV on average, and was about as often too wide as too narrow.", "r²SCAN+U can choose the wrong magnetic order, or give one to a crystal that really has none."], "caution": "Some of these results are doubtful; see the notes after them.", "structure": {"cell": {"a": 3.04, "c": 17.134}, "sites": [["Cu", "3a", 0, 0, 0], ["Fe", "3b", 0, 0, 0.5], ["O", "6c", 0, 0, 0.1066]], "relaxed_in": "r²SCAN+U (U = 2.5 eV on Fe)", "starting_structure": "a guess, made by putting other elements into another crystal's structure, and relaxing or resizing it with learned potentials"}, "values": {"refractive_index_at_long_wavelengths": 2.58, "electronic_permittivity": 6.67, "refractive_index_at_589_nm": 3.51, "refractive_index_at_589_nm_by_polarisation": {"across c": 3.59, "along c": 3.35}, "birefringence_at_long_wavelengths": 0.11, "birefringence_at_589_nm": 0.873, "abbe_number": null, "onset_of_direct_absorption_at_1_per_μm_eV": 1.89, "onset_above_band_gap_eV": 0.2, "onset_of_direct_absorption_at_10_per_μm_eV": 2.08, "direct_absorption_at_589_nm_per_μm": 17, "efficiency_of_an_ideal_solar_cell_0.5_μm_thick_by_direct_absorption_percent": 21.6}, "measured": ["The measured optical gap is 1.47 eV, at an unstated temperature, taken here to be of the form with space group R-3m (quoted by Jin and Chumanov, RSC Advances, 2016).", "A measured optical gap includes the effect of vibrations, which usually narrow it, by as much as 1 eV in the widest gaps. The exciton's binding lowers it too, and only some calculations include that. It can lie above a calculated one where the gap is indirect or forbidden, or where it is read from a Tauc plot, which depends on the kind of transition that is assumed."], "ground_state": {"method": "r²SCAN+U", "program": "dft", "energy_above_hull_meV_per_atom": 12, "magnetic_order": "antiferromagnetic"}, "notes_on_the_results": {"notes": ["Every transition is moved up by 0.84 eV, which makes the least direct gap 1.88 eV, as in HSE06. The band gap in HSE06 is 1.69 eV, and without phonons nothing is absorbed between the two.", "The transition across r²SCAN+U's least direct gap is weak: its Kane energy 2|p|²/m is 0.27 eV, as a mean over polarisations (0.21 across c and 0.37 along c). The first transition at that point whose mean Kane energy is 1 eV or more lies 2.61 eV higher.", "Some polarisation reaches 1 per μm at 1.88 eV, and at 2.04 eV all of them do, a spread of 0.16 eV. By axis, it is first reached at 1.90 eV across c and 1.88 eV along c.", "Up to 9 eV, the mean ε₂, smoothed by 0.1 eV, has 6 peaks, of which the lowest in energy and the most prominent are 4.0 at 2.2 eV, 5.5 at 3.4 eV, 7.2 at 4.6 eV and 7.6 at 5.6 eV.", "Light of 589 nm lies above the direct gap, so the index there is the real part of a complex one, which we haven't tested and which can change fast with the wavelength. The mean index doesn't rise from 656 nm to 486, where it is 3.12 and 3.05, so it has no Abbe number.", "Sunlight (AM1.5G) offers 22.7 mA/cm² above the band gap of 1.69 eV, of which a film 500 nm thick on a mirror, with no reflection at its front, absorbs 16.9 by direct transitions. With only the radiative loss of a perfect absorber with that gap, a film's efficiency would be 21.6%.", "The order of its spins splits polarisations that the given structure makes alike, so the spread of the onsets is unsure, and the birefringence may owe something to that order.", "The remaining notes are on the crystal's structure and ground state.", "The crystal's relaxation began in space group C2/m with 4 atoms in the primitive cell, and ended within 0.03 Å of the higher symmetry of space group R-3m.", "In its magnetic order, a distortion strains the crystal by up to 0.2%, which is averaged out in the structure that is given."]}, "run_times": {"this_property": ["HSE06 single point with band energies (16 atoms, 48 k-points, bands at 7 k-points, spin-polarised): 1.7 min on 16 vCPUs (Intel Xeon).", "r²SCAN+U single point with independent-particle optics, 2 runs (16 atoms, 240 k-points, spin-polarised): 42 s (1 k-point for the optics, 41 empty bands) and 20 min (63 empty bands, k·p interpolation between the k-points) on 16 vCPUs.", "Together these used 5.9 vCPU-hours."]}}